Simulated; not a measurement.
{"property": "adsorption energy", "adsorbate": "HfCl4", "adsorbate_name": "hafnium tetrachloride", "adsorbate_formula": "Cl4Hf", "surface": "Cu(100), with half a layer of Cl in fourfold hollows (c(2×2))", "series": ["Adsorption of the compounds MCl4 on Cu(100), with half a layer of Cl in fourfold hollows (c(2×2)), changing the central atom M"], "definition": "The energy of the slab with one adsorbate, less those of the relaxed clean slab and the free adsorbate, so that a negative one means binding. It has no zero-point, thermal or spin–orbit term.", "method": "Plane-wave PAW DFT in our DFT code, with a dipole correction and Gaussian smearing of 0.2 eV, extrapolated to none. r²SCAN+rVV10 relaxed the slabs at a cutoff of 570 eV with a shifted 2×2 mesh, and their energies are single points with a shifted 4×4 mesh. rev-vdW-DF2 and vdW-DF2 each relaxed the lowest structure and its references again, with no search of its own (so a looser form may be lower in it) and with the slab scaled to its own lattice, at 510 eV (570 for vdW-DF2). VASP 6.6.1 repeated the main single points at 600 eV, from two starts of the spins and with a free moment. In at least one of VASP's single points the second start didn't finish, so the first was taken. The free adsorbate is in a box, at Γ with 0.01 eV of smearing. Our DFT code's cutoffs are the middle of a smooth edge, and its single points have its search for lower electronic states. The slab's runs have no spin.", "slab": "The slab was cut from the bulk crystal, with 4 atomic layers. The lowest 2 are held at the bulk's places. Its cell has 64 Cu and 8 Cl, and one adsorbate on one side, which is 0.99 per nm².", "search": "The learned potential PET-MAD with D3 and another learned potential proposed poses from 208 starts and 48 further moves. DFT took a few steps in 10 trials, and went on to relax 4. The search was for the whole molecule, and didn't look for its reactions, whose products may lie much lower. Starts were put in contact, so a barrier may lie between the gas and a structure here.", "known_errors": "This sort of face wasn't checked against measurements. On others r²SCAN+rVV10 mostly bound small adsorbates too strongly, with mean errors of 23% for atoms, radicals and CO on bare metals, 31% for other molecules there and 41% on bare conducting compounds. Against the RPA on its own structures, on Cu, Ru, Mo and TiN, r²SCAN+rVV10 bound molecules more strongly by 0.42 eV on average (44%, in 38 cases), and atoms and radicals by 0.45 eV (12%, in 17). rev-vdW-DF2 did so by 21% and 13%. In 70 random cases, two searches that were at least as thorough as this one differed by over 0.05 eV in five (by up to 1.2 eV, or about 50%), and in a sixth only one of them found a minimum with the molecule whole. So a lower structure is missed in a few per cent or more. In 25 cases, 1.3 to 2 times the area moved the energy by 0.02 eV on average (1%), and 0.19 at most. On ten metallic faces two more held layers moved CO's and O's energies by 0.06 eV on average (2%), and by 0.13 at most.", "adsorption_energy_eV": {"r²SCAN+rVV10": -0.45, "rev-vdW-DF2": -0.38, "vdW-DF2": -0.43, "r²SCAN+rVV10 in VASP": -0.46}, "agreement": "The 3 functionals agree on the sign. They span 0.07 eV, or 16% of r²SCAN+rVV10's value.", "in_r²SCAN+rVV10": {"geometry": {"about": "A bond here is a distance within 0.4 Å of the sum of two covalent radii, or 0.3 Å with H.", "binding": "No atom of it is within bonding distance of the surface, and it has no ordinary hydrogen bond.", "pair_that_comes_nearest_to_a_bond_ang": {"adsorbate Hf to surface Cl": 3.52}, "height_of_its_lowest_Cl_over_the_outermost_Cl_ang": 2.66, "its_most_changed_bonds_free_and_adsorbed_ang": {"Hf–Cl": [[2.3, 2.308], [2.3, 2.307], [2.3, 2.307], [2.3, 2.296]]}, "largest_move_in_the_slab_but_for_H_ang": {"Cl": 0.03}, "shortest_distance_to_its_periodic_images_ang": 6.48}, "parts_of_the_energy_eV": {"straining_the_slab": 0.0, "straining_the_adsorbate": 0.02, "between_its_periodic_images_without_the_slab": -0.01, "joining_the_two_in_those_shapes": -0.46}, "rVV10's_term_within_the_whole_eV": -0.35, "bader_charges_e": {"net_on_the_adsorbate's_atoms": 0.0}, "dipole_of_the_free_adsorbate_debye": 0.01, "work_function_clean_and_covered_eV": [5.36, 5.53], "vibrations": {"about": "Harmonic and unscaled. The slab is fixed. Modes against the surface are rough, and those under 100 cm⁻¹ aren't listed.", "free_per_cm": [398, 396, 396, 383, 103, 103, 103, 103, 103], "adsorbed_per_cm": [397, 389, 389, 379, 115, 114, 106, 102], "change_of_zero_point_energy_on_adsorption_eV": 0.01}, "other_relaxed_structures": [{"binding": "It is split into Cl4Hf (with Cl from the slab, with no bond to the surface) and Cl (bonded to the surface's Cu). Within the adsorbate 1 Hf–Cl bond opened. Within the slab 4 Cu–Cl bonds opened.", "energy_from_the_same_zero_eV": -0.45}], "structure": {"about": "In Å, from the slab's nearest atom, with z along the outward normal.", "cell_ang": [[10.07, 0.0, 0.0], [0.0, 10.07, 0.0], [0.0, 0.0, 28.0]], "adsorbate": ["Hf -0.47 -0.46 3.46", "Cl 0.16 -2.52 2.64", "Cl 1.14 1.16 3.15", "Cl -2.53 0.17 2.64", "Cl -0.72 -0.71 5.73"], "nearest_atoms_of_the_slab": ["Cl 0.00 0.00 0.00", "Cl -2.50 2.55 -0.03", "Cl 2.55 -2.50 -0.03", "Cl -5.03 0.02 -0.02", "Cl 0.02 -5.03 -0.02", "Cl 2.53 2.53 -0.02", "Cl -2.51 -2.51 -0.02", "Cu -3.76 1.27 -1.67", "Cu 1.27 -3.76 -1.67", "Cu 1.27 -1.25 -1.67"]}}, "as_the_other_functionals_relaxed_it": {"rev-vdW-DF2": {"lattice_longer_by_percent": 1.3, "distance_from_its_Hf_to_Cl_ang": 3.63}, "vdW-DF2": {"lattice_longer_by_percent": 5.4, "distance_from_its_Hf_to_Cl_ang": 3.7}}, "orbital_levels_from_the_vacuum_eV": {"about": "An empty level within 1.2 eV of the vacuum is left out.", "r²SCAN+rVV10": {"free_adsorbate": {"highest_filled": -8.66, "lowest_empty": -2.77}}}, "runs_below": "They are those on the slab with its adsorbate, and any that ran out of memory. The references' had like inputs, and are left out with their warnings. The first steps were stopped after six on purpose, which our DFT code can call a failure.", "run_times": ["relaxations with a learned potential, and not DFT (77 atoms): 23 s on one shared H100.", "search for poses with the learned potential PET-MAD-S 1.6.0 and D3 (77 atoms): 900 s on 16 vCPUs (AMD EPYC).", "r²SCAN+rVV10 first steps from several poses in our DFT code, 3 runs (77 atoms): 557 to 1,279 s each on 8 vCPUs (AMD EPYC).", "r²SCAN+rVV10 relaxation in our DFT code, 3 runs (77 atoms): 103 to 493 s each on 8 vCPUs (AMD EPYC).", "r²SCAN+rVV10 forces at displaced structures, for vibrations, in our DFT code (77 atoms): 3,113 s on 8 vCPUs (AMD EPYC).", "r²SCAN+rVV10 single point in our DFT code, 2 runs (77 atoms): 440 to 508 s each on 16 vCPUs (AMD EPYC).", "rev-vdW-DF2 relaxation in our DFT code (77 atoms): 440 s on 8 vCPUs (AMD EPYC).", "rev-vdW-DF2 single point in our DFT code (77 atoms): 114 s on 16 vCPUs (AMD EPYC).", "vdW-DF2 relaxation in our DFT code (77 atoms): 707 s on 8 vCPUs (AMD EPYC).", "vdW-DF2 single point in our DFT code (77 atoms): 134 s on 16 vCPUs (AMD EPYC)."]}